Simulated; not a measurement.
{"formula": "CuCo2Fe3(PO4)6", "space_group": "P1", "property": "plasma frequency and Fermi velocity", "method": {"name": "r²SCAN+U (U = 3 eV on Cu, 2.3 eV on Co and 2.5 eV on Fe)", "program": "The DFT code and BoltzTraP2 26.3.1", "known_error": "In our tests on 28 metals, its plasma frequencies missed the measured ones by 13% in the median and were mostly too high, most of all in the magnets Fe and FeSn, at 1.7 and 2.6 times the measured."}, "notes": ["BoltzTraP2 interpolated the bands from 666 irreducible k-points. The sums over the Fermi surface are at 300 K, without spin–orbit coupling. The plasma frequency is Drude's, unscreened. All electrons are taken to have one mean free path λ, which isn't calculated. Correlations that make electrons heavier are left out.", "These figures depend on the U, and this method can leave a real Mott insulator metallic.", "These are the figures of the magnetic order that is given, and can change much with that order.", "The remaining notes are on the crystal's structure and ground state.", "r²SCAN+U can choose the wrong magnetic order, or give one to a crystal that really has none.", "With a U, an order of the d orbitals can distort a crystal far more than it really does."], "caution": "Some of these results are doubtful; see the notes after them.", "structure": {"cell": {"a": 8.293, "b": 8.322, "c": 8.325, "alpha": 61.79, "beta": 61.88, "gamma": 61.9}, "sites": [["Cu", "1a", 0, 0, 0], ["Co", "1a", 0.1437, 0.1418, 0.1418], ["Co", "1a", 0.6416, 0.6411, 0.6434], ["Fe", "1a", 0.2875, 0.2854, 0.288], ["Fe", "1a", 0.4964, 0.4955, 0.4975], ["Fe", "1a", 0.7883, 0.7873, 0.7878], ["P", "1a", 0.0944, 0.6898, 0.3911], ["P", "1a", 0.1896, 0.5991, 0.8939], ["P", "1a", 0.3909, 0.0923, 0.6908], ["P", "1a", 0.5998, 0.8909, 0.1905], ["P", "1a", 0.6888, 0.3895, 0.0931], ["P", "1a", 0.8928, 0.1899, 0.5995], ["O", "1a", 0.037, 0.6415, 0.8158], ["O", "1a", 0.0505, 0.1993, 0.3979], ["O", "1a", 0.0822, 0.8927, 0.236], ["O", "1a", 0.142, 0.5334, 0.3174], ["O", "1a", 0.1548, 0.7558, 0.9609], ["O", "1a", 0.1974, 0.3969, 0.0508], ["O", "1a", 0.2346, 0.0816, 0.8924], ["O", "1a", 0.249, 0.6506, 0.4659], ["O", "1a", 0.3189, 0.1341, 0.5346], ["O", "1a", 0.3954, 0.5766, 0.7408], ["O", "1a", 0.3966, 0.0454, 0.2007], ["O", "1a", 0.4634, 0.2493, 0.6484], ["O", "1a", 0.5356, 0.3141, 0.1323], ["O", "1a", 0.5482, 0.8911, 0.7053], ["O", "1a", 0.5804, 0.7363, 0.395], ["O", "1a", 0.6416, 0.4627, 0.2507], ["O", "1a", 0.6481, 0.8133, 0.0365], ["O", "1a", 0.7029, 0.5466, 0.8916], ["O", "1a", 0.7374, 0.3937, 0.5775], ["O", "1a", 0.7551, 0.9599, 0.159], ["O", "1a", 0.8177, 0.0348, 0.6434], ["O", "1a", 0.8923, 0.2358, 0.0822], ["O", "1a", 0.8917, 0.703, 0.5462], ["O", "1a", 0.9582, 0.1586, 0.7565]], "relaxed_in": "r²SCAN+U (U = 3 eV on Cu, 2.3 eV on Co and 2.5 eV on Fe)", "starting_structure": "a calculated one from the Materials Project"}, "values": {"plasma_frequency_eV": 0.21, "rms_fermi_velocity_1e5_m_per_s": 0.58, "resistivity_times_mean_free_path_1e-16_ohm_m2": 673, "lowest_plasma_frequency_eV": 0.13, "highest_plasma_frequency_eV": 0.26, "resistivity_times_mean_free_path_along_best_axis_1e-16_ohm_m2": 477, "resistivity_times_mean_free_path_along_worst_axis_1e-16_ohm_m2": null, "spin_polarisation_of_current_percent": 100}, "ground_state": {"method": "r²SCAN+U", "program": "dft", "energy_above_hull_meV_per_atom": 95, "magnetic_order": "ferrimagnetic", "kind_of_order_is_decided_in_this_method": false}, "notes_on_the_results": {"notes": ["The plasma frequency is 0.26 eV at 19° from [1−11], 0.23 at 20° from [11−1] and 0.13 at 13° from [1−1−1], with a root mean square of 0.21.", "The resistivity times λ is 477 × 10⁻¹⁶ Ω m² at 22° from [1−11], 582 at 24° from [11−1] and 1600 at 13° from [1−1−1], with a harmonic mean of 673. A product of over 999 isn't given as a value, since it is only rough, and the k-mesh's noise can make it far too low.", "The mean plasma frequency is 0.21 eV for the majority spin and 0.01 eV for the minority spin, which add in squares. In these sums the two spins have 0.06 and 0.00 states per eV and atom. With one relaxation time, the current's spin polarisation is 100%, in favour of the majority spin.", "A plasma frequency under 0.2 eV may be mostly the k-mesh's noise.", "In this method it has few carriers, whose number rests on a slight overlap of the bands, so these figures are only rough.", "The remaining notes are on the crystal's structure and ground state.", "The crystal's structure is within 0.1 Å of space group R3.", "The crystal's relaxation began in space group R3 with 36 atoms in the primitive cell, and didn't keep that symmetry.", "The crystal comes out as a metal with its U, which suits insulators: a U favours moments, and an order of charges or orbitals that would open a gap can be missed."]}, "run_times": {"this_property": ["r²SCAN+U single point with band energies, 6 runs (36 atoms, 6×6×6 k-mesh, spin-polarised): from 4.2 min (bands at 112 k-points) to 7.6 min (bands at 320 k-points) on 16 vCPUs (AMD EPYC), summing to 36 min.", "BoltzTraP2, band interpolation and Boltzmann transport, 3 runs (36 atoms, 15 bands): from 4 s (112 irreducible k-points) to 7 s (666 irreducible k-points) on 4 vCPUs (Intel Xeon), summing to 15 s.", "Together these used 9.6 vCPU-hours."]}}